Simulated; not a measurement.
{"formula": "NaTiO2", "space_group": "C2/m", "property": "effective masses", "method": {"name": "r²SCAN+U without spin–orbit coupling or phonons, as the bare bands' conductivity masses, averaged over each edge's carriers at 300 K", "program": "The DFT code and BoltzTraP2 26.3.1"}, "notes": ["A carrier's mass is the harmonic mean over directions.", "The distance to the next band is the least at one k-point, among the states within 0.1 eV of the edge.", "The moments are held in their order, which a real crystal may have lost at 300 K. Another order, even of nearly the same energy, can halve or double a heavy mass.", "The magnetic cell is 4 times as large as the crystal's primitive cell. That folds the bands, so the next band can be the same one, brought from another wavevector.", "These masses can depend strongly on the U, and with the same U two codes differed by a quarter in one of our tests. Real carriers in such a crystal may hop as small polarons, which are left out.", "The remaining notes are on the crystal's structure and ground state.", "r²SCAN+U can choose the wrong magnetic order, or give one to a crystal that really has none.", "A U can give moments to a compound with one d electron that really has none, as it does the metal SrVO₃, and VO₂, whose ions really pair.", "With a U, an order of the d orbitals can distort a crystal far more than it really does."], "caution": "Some of these results are doubtful; see the notes after them.", "values": {"electron_mass_mₑ": 3.1, "electron_masses_by_direction_mₑ": {"along a": 1.7, "along b": 3.5, "normal to the ab plane": 11}, "electron_density_of_states_mass_mₑ": 4.4, "effective_density_of_conduction_states_at_300_K_per_cm3": 2.3e+20, "distance_to_the_next_conduction_band_of_its_spin_eV": 0.06, "hole_mass_mₑ": 8.1, "hole_masses_by_direction_mₑ": {"along b": 4.0, "at 25° from the normal to the bc plane": 14, "at 25° from c": 21}, "hole_density_of_states_mass_mₑ": 13, "effective_density_of_valence_states_at_300_K_per_cm3": 1.2e+21, "distance_to_the_next_valence_band_of_its_spin_eV": 0.0}, "structure": {"cell": {"a": 5.327, "b": 3.124, "c": 5.58, "beta": 107.94}, "sites": [["Na", "2a", 0, 0, 0], ["Ti", "2d", 0, 0.5, 0.5], ["O", "4i", 0.2399, 0, 0.7001]], "relaxed_in": "r²SCAN+U (U = 1.4 eV on Ti)", "starting_structure": "a calculated one from the Materials Project"}, "ground_state": {"method": "r²SCAN+U", "program": "dft", "energy_above_hull_meV_per_atom": 0, "magnetic_order": "antiferromagnetic"}, "notes_on_the_results": {"notes": ["The remaining notes are on the crystal's structure and ground state.", "The crystal's structure is within 0.1 Å of space group R-3m.", "The crystal's relaxation began in space group R-3m with 4 atoms in the primitive cell, and didn't keep that symmetry."], "on_the_method": {"known_error": "We have no test on magnets or on bands as narrow as its electrons' and holes', whose masses depend strongly on the functional and the U, and whose real carriers often hop as small polarons."}}, "run_times": {"this_property": ["r²SCAN+U single point with band energies, 6 runs (16 atoms, 240 k-points, spin-polarised): from 10 s (bands at 2 k-points) to 34 s (bands at 320 k-points) on 16 vCPUs (AMD EPYC), summing to 2.1 min.", "BoltzTraP2, band interpolation and Boltzmann transport (16 atoms, 12 bands, 614 irreducible k-points): 12 s on 4 vCPUs (AMD EPYC).", "Together these used 35 vCPU-minutes."]}}